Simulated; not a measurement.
{"subject": "A step of wet etching: the Si–B bond of SiH₂(OH)–BH₃⁻, attacked in water by H₂O₂, as an oxidant, with 3 further water molecules", "context": "The cluster is a free molecule that stands for one site of boron-doped silicon, with no lattice to hold it. The etchant is met in peroxide baths. Clusters and etchants are crossed systematically, so this needn't be a workable etch, and one step's rate isn't a film's etch rate.", "cluster_smiles": "O[SiH2:1][BH3-:2]", "etchant_smiles": "[OH:3][OH:4]", "numbered_atoms": "1 is the centre, 2 leaves it, and 3 or an atom like it attacks, and parts from 4. Protons on N, O, S and halogens are free to move, so the names are of the starting forms.", "total_charge": -1, "method": {"search": "A learned potential (OrbMol-v2), with a correction for the solvent that we fitted to DFT, searched at random for the complexes, intermediates and saddles, with protons passing directly or by way of the other molecules. It kept only paths on which the named etchant breaks the named bond, though a water may bind the centre too, and which leave the cluster's other bonds whole. So an attack by another of the molecules, on another bond or on a capping group may be faster. Most of that search ran on a quicker network that we taught to copy the potential, which then refined the lowest. A further search sought only a 1,2-shift, in which the oxidant's O binds one end of the bond, and the other end moves on to it as the oxidant splits. All structures are closed shells, so no path by way of radicals, or of the solid's own electrons and holes, was searched.", "structures_and_vibrations": "B3LYP-D4 in PySCF, in a C-PCM continuum of water with SMD's radii (but at least 2 Å for metals), then converged the lowest candidates, followed each saddle downhill to both its ends by relaxations in short steps, and gave the vibrations, by differences of its forces. Its basis is def2-SVP on H to F, and def2-TZVP on heavier atoms without the main groups' f functions, with diffuse functions on N, chalcogens and halogens. Every structure, vibration and energy here is from DFT or beyond. ", "energies": "Final energies are single points by PySCF, in the def2-TZVPD basis with density fitting, in SMD's continuum of water at 25 °C, with SMD18's radii for Br and I and at least 2 Å for each metal. Elements past Kr have def2's scalar-relativistic core potentials, and there is no other relativity, no spin–orbit coupling and no counterpoise correction. The second continuum is C-PCM, with 1.2 times the van der Waals radii (1.32 Å for H, and at least 2.4 Å for metals) and no surface tensions. The values in a vacuum are on the same structures. There most ions with two or more negative charges don't bind their last electrons, which only the basis holds in. CCSD(T) is a composite estimate of its basis limit in a vacuum, with ωB97M-V's solvation energy added: Hartree–Fock in quadruple zeta, MP2's correlation extrapolated from triple and quadruple zeta (both by PySCF), and Psi4's DLPNO-CCSD(T) less its local MP2 in triple zeta, with its normal cut-offs, but for a tight one on pairs and looser ones on triples. The bases are jun-cc-pV(n+d)Z for H, B to F and Al to Cl, cc-pwCVnZ for the d block, and aug-cc-pwCVnZ less its highest diffuse shell for the heavier p block, with core potentials from Cu on. The d block's outer cores and the heavier p block's d shells are correlated, and other cores are frozen. On 14 small reactions of ours, the local approximation was 0.014 eV (0.6% of their mean size) from canonical CCSD(T) on average, and at most 0.04 eV (3%), and bound every complex a little too weakly.", "charges_and_bond_orders": "Charges, Wiberg's bond orders (both in intrinsic atomic orbitals) and frontier levels are ωB97M-V's in SMD. Atoms are numbered by their lines in that point's own structure, and angles are in degrees.", "free_energies": "A free energy adds to each method's energy the zero-point and thermal terms of a rigid rotor and harmonic oscillator, with Grimme's free-rotor entropy for soft modes, at 1 mol/L. Each state is the lowest arrangement that was found for it, with no symmetry number or entropy of conformers, so values are for one bond. Changes of conformer and of hydrogen bonds, the moves of protons away from an intermediate's centre or within the reactants' and products' complexes, and a metal's uptake of water are all taken to be fast.", "barriers_and_rates": "The barrier is the largest rise in free energy along the path, from the separate reactants, their complex, or any intermediate that is reached before that rise's top. B3LYP-D4, with estimated thermal terms, judges which minima off the path are so reached. But where such a minimum seemed deep enough to raise the barrier, and its way in lay within about 30 kJ/mol of that top, ωB97M-V at 25 °C settles it for all methods. Every method's barrier is along the path that is lowest by ωB97M-V, which needn't be its own lowest. Rates are Eyring's, with no tunnelling or recrossing. The continuum is that of pure water at 25 °C at every temperature, which is a rough stand-in for a hot or concentrated bath, and its own entropy is counted in the energy. Bringing molecules together costs a gas's entropy here, so a barrier from the separate reactants probably grows too fast with temperature, by roughly 15 kJ/mol in 100 K, and these rates give no reliable activation energy."}, "known_errors": "These calculations missed their check against measurements, in every method. On 31 measured rates of molecules in water, ωB97M-V's barriers are 13 kJ/mol (17%) off on average, which is over a hundredfold in rate. It orders 49 of 53 clearly different pairs of molecules' rates rightly, but its differences are about as far off as the measured ones are large. Against 19 etch rates of Si, Ge and their compounds, each taken as one site's barrier, it's 27 kJ/mol (30%) off, and orders only 16 of 21 clear pairs rightly, so it doesn't predict selectivities. Its 22 activation energies are 30 kJ/mol (51%) too low on average. No molecule tested an oxidation, fluoride's attack on Si, or any bond of Si or Ge but Si–O, and nothing tested HfO₂, ZrO₂, a low-k film or any III–V compound but AlN. In our oxidations by peroxides, ωB97M-V is on average 14 kJ/mol (about 12% of the barrier) above CCSD(T) at 100 highest saddles whose O–O is over 1.7 Å, by up to 49, but on average level with it at 292 shorter ones. So a barrier with a long O–O is probably too high, and its choice between two mechanisms with unlike O–O lengths is unreliable. The products' complex is the lowest oxidised form that was found, which may lie further steps beyond the last saddle. In our own tests, three new searches in place of the one, with an earlier and less thorough way of following them up, moved 102 barriers by 4 kJ/mol (6%) on average, 13 of them by over 10, and by at most 26. Converging and vibrating the structures again in a triple-zeta basis on every atom moved 21 smaller cases' barriers by 1.2 kJ/mol (1.4%) on average, and by at most 4. The forces leave out the grid's response. Adding it, on a finer grid, moved 34 structures' free energies by 0.3 kJ/mol on average (0.4% of a typical barrier), and by at most 3.", "separate_reactants": {"about": "The zero of every level is the cluster alone at 1 mol/L, and the etchant together with its waters at 1 mol/L, each in the continuum.", "cluster": {"centre": "Si2", "centre's_charge": 0.96, "centre's_neighbours": [{"atoms": "Si2–B1", "group": "BH₃, which leaves", "length_ang": 1.992, "bond_order": 1.02, "charge": -0.78}, {"atoms": "Si2–O3", "group": "OH", "length_ang": 1.71, "bond_order": 0.7, "charge": -0.94, "hydrogen_bonds_accepted": 0, "angle_from_the_leaving_atom": 115}, {"atoms": "Si2–H7", "group": "H", "length_ang": 1.504, "bond_order": 0.9, "charge": -0.21, "angle_from_the_leaving_atom": 117}, {"atoms": "Si2–H8", "group": "H", "length_ang": 1.509, "bond_order": 0.88, "charge": -0.23, "angle_from_the_leaving_atom": 115}], "highest_filled_eV": -8.628, "lowest_empty_eV": 1.025}, "etchant_with_its_waters": {"molecules": "H₂O₂ + 3 H₂O", "highest_filled_eV": -10.452}}, "mechanism": "oxidation in one step", "lowest_path_found": [{"point": "the reactants' complex", "molecules": "BSiH₆O⁻ + H₂O₂ + 3 H₂O", "free_energy_at_25_C_kJ_per_mol": {"ωB97M-V": 22.4, "PBE0-D3(BJ)": 17.9, "r²SCAN-D4": 14.7, "LC-ωPBE-D3(BJ)": 25.6, "CCSD(T)": 25.6, "ωB97M-V in C-PCM": 16.9}, "energy_without_thermal_terms_by_ωB97M-V_kJ_per_mol": -37.5, "centre": "Si2", "centre's_charge": 0.95, "centre's_neighbours": [{"atoms": "Si2–B3", "group": "BH₃, which leaves", "length_ang": 1.994, "bond_order": 1.02, "charge": -0.78}, {"atoms": "Si2–O1", "group": "OH", "length_ang": 1.709, "bond_order": 0.69, "charge": -0.9, "hydrogen_bonds_accepted": 1, "angle_from_the_leaving_atom": 116}, {"atoms": "Si2–H10", "group": "H", "length_ang": 1.503, "bond_order": 0.91, "charge": -0.2, "angle_from_the_leaving_atom": 116}, {"atoms": "Si2–H11", "group": "H", "length_ang": 1.508, "bond_order": 0.89, "charge": -0.22, "angle_from_the_leaving_atom": 115}]}, {"point": "saddle 1", "what": "Between the two ends of its descents, Si2–O5 forms, B3–O5 forms, Si2–B3 breaks, O4–O5 breaks and H16 moves from O5 to O4.", "unstable_mode_per_cm": "606i", "that_mode_mostly_changes": ["O4–O5", "Si2–O5", "B3–O5"], "free_energy_at_25_C_kJ_per_mol": {"ωB97M-V": 143.8, "PBE0-D3(BJ)": 119.5, "r²SCAN-D4": 76.3, "LC-ωPBE-D3(BJ)": 171.1, "CCSD(T)": 124.1, "ωB97M-V in C-PCM": 136.1}, "energy_without_thermal_terms_by_ωB97M-V_kJ_per_mol": 88.4, "centre": "Si2", "centre's_charge": 1.0, "centre's_neighbours": [{"atoms": "Si2–B3", "group": "BH₃, which leaves", "length_ang": 2.094, "bond_order": 0.8, "charge": -0.63}, {"atoms": "Si2–O1", "group": "OH", "length_ang": 1.699, "bond_order": 0.68, "charge": -0.91, "hydrogen_bonds_accepted": 1, "angle_from_the_leaving_atom": 129}, {"atoms": "Si2–O5", "group": "OH(O)", "length_ang": 2.187, "bond_order": 0.24, "charge": -0.43, "hydrogen_bonds_accepted": 0, "angle_from_the_leaving_atom": 71}, {"atoms": "Si2–H10", "group": "H", "length_ang": 1.495, "bond_order": 0.89, "charge": -0.21, "angle_from_the_leaving_atom": 116}, {"atoms": "Si2–H11", "group": "H", "length_ang": 1.508, "bond_order": 0.84, "charge": -0.23, "angle_from_the_leaving_atom": 96}], "other_changing_bonds": [{"atoms": "B3–O5", "length_ang": 2.486, "bond_order": 0.15}, {"atoms": "O4–O5", "length_ang": 1.728, "bond_order": 0.71}, {"atoms": "O4–H16", "length_ang": 2.105, "bond_order": 0}]}, {"point": "the products' complex", "molecules": "BSiH₆O₂⁻ + 4 H₂O", "free_energy_at_25_C_kJ_per_mol": {"ωB97M-V": -465.4, "PBE0-D3(BJ)": -450.6, "r²SCAN-D4": -463.9, "LC-ωPBE-D3(BJ)": -454.6, "CCSD(T)": -472.9, "ωB97M-V in C-PCM": -471.6}, "energy_without_thermal_terms_by_ωB97M-V_kJ_per_mol": -533.7, "centre": "Si2", "centre's_charge": 1.36, "centre's_neighbours": [{"atoms": "Si2–B3", "group": "BH₃(O), which leaves", "length_ang": 2.801, "bond_order": 0, "charge": -0.13}, {"atoms": "Si2–O1", "group": "OH", "length_ang": 1.65, "bond_order": 0.77, "charge": -0.94, "hydrogen_bonds_accepted": 0}, {"atoms": "Si2–O5", "group": "O(B)", "length_ang": 1.629, "bond_order": 0.77, "charge": -0.89, "hydrogen_bonds_accepted": 1}, {"atoms": "Si2–H10", "group": "H", "length_ang": 1.485, "bond_order": 0.86, "charge": -0.21}, {"atoms": "Si2–H11", "group": "H", "length_ang": 1.483, "bond_order": 0.87, "charge": -0.21}]}], "barrier": {"at_25_C_kJ_per_mol": {"ωB97M-V": 143.8, "PBE0-D3(BJ)": 119.5, "r²SCAN-D4": 76.3, "LC-ωPBE-D3(BJ)": 171.1, "CCSD(T)": 124.1, "ωB97M-V in C-PCM": 136.1}, "range_over_the_methods_kJ_per_mol": 94.8, "that_range_as_percent_of_ωB97M-V's_barrier": 66, "by_ωB97M-V_it_runs": "from the separate reactants to saddle 1", "its_parts_by_ωB97M-V_kJ_per_mol": {"energy_in_a_vacuum": -22.9, "the_continuum": 111.3, "zero_point_energy": 4.5, "thermal_enthalpy": -1.8, "minus_T_times_entropy": 52.6}, "the_same_rise_by_the_structures'_B3LYP-D4_kJ_per_mol": 111.4}, "rates": [{"celsius": 25, "barrier_by_ωB97M-V_kJ_per_mol": 143.8, "log10_of_the_rate_per_second_with_1_mol_per_L_of_etchant": {"ωB97M-V": -12.4, "PBE0-D3(BJ)": -8.1, "r²SCAN-D4": -0.6, "LC-ωPBE-D3(BJ)": -17.2, "CCSD(T)": -8.9, "ωB97M-V in C-PCM": -11.0}, "log10_of_the_dilute_rate_constant_from_the_separate_reactants_by_ωB97M-V_L_per_mol_s": -12.4}, {"celsius": 80, "barrier_by_ωB97M-V_kJ_per_mol": 153.8, "log10_of_the_rate_per_second_with_1_mol_per_L_of_etchant": {"ωB97M-V": -9.9, "PBE0-D3(BJ)": -6.3, "r²SCAN-D4": 0.1, "LC-ωPBE-D3(BJ)": -13.9, "CCSD(T)": -7.0, "ωB97M-V in C-PCM": -8.7}}], "another_path": {"mechanism": "oxidation in several steps", "points": ["the reactants' complex", {"point": "saddle 2", "what": "Between the two ends of its descents, Si2–O4 forms, H9 moves from O7 to O1 and H19 moves from O5 to O7.", "unstable_mode_per_cm": "66i", "that_mode_mostly_changes": ["Si2–O4"], "free_energy_at_25_C_kJ_per_mol": {"ωB97M-V": 127.4, "PBE0-D3(BJ)": 125.1, "r²SCAN-D4": 114.4, "LC-ωPBE-D3(BJ)": 131.0, "CCSD(T)": 136.3, "ωB97M-V in C-PCM": 130.7}, "energy_without_thermal_terms_by_ωB97M-V_kJ_per_mol": 76.3, "centre": "Si2", "centre's_charge": 0.91, "centre's_neighbours": [{"atoms": "Si2–B3", "group": "BH₃, which leaves", "length_ang": 1.99, "bond_order": 1.04, "charge": -0.73}, {"atoms": "Si2–O1", "group": "OH₂", "length_ang": 1.822, "bond_order": 0.52, "charge": -0.69, "hydrogen_bonds_accepted": 0, "angle_from_the_leaving_atom": 118}, {"atoms": "Si2–O4", "group": "O(O)", "length_ang": 2.516, "bond_order": 0.13, "charge": -0.55, "hydrogen_bonds_accepted": 2, "angle_from_the_leaving_atom": 89}, {"atoms": "Si2–H10", "group": "H", "length_ang": 1.516, "bond_order": 0.87, "charge": -0.23, "angle_from_the_leaving_atom": 108}, {"atoms": "Si2–H11", "group": "H", "length_ang": 1.488, "bond_order": 0.91, "charge": -0.18, "angle_from_the_leaving_atom": 127}], "other_changing_bonds": [{"atoms": "O1–H9", "length_ang": 1.058, "bond_order": 0.59}, {"atoms": "O7–H9", "length_ang": 1.442, "bond_order": 0.24}], "other_imaginary_modes_counted_as_real_per_cm": ["34i"]}, {"point": "intermediate 1", "what": "an adduct", "molecules": "BSiH₈O₃⁻ + 3 H₂O", "free_energy_at_25_C_kJ_per_mol": {"ωB97M-V": 111.8, "PBE0-D3(BJ)": 110.7, "r²SCAN-D4": 101.0, "LC-ωPBE-D3(BJ)": 117.2, "CCSD(T)": 117.9, "ωB97M-V in C-PCM": 110.4}, "energy_without_thermal_terms_by_ωB97M-V_kJ_per_mol": 59.3, "centre": "Si2", "centre's_charge": 0.96, "centre's_neighbours": [{"atoms": "Si2–B3", "group": "BH₃, which leaves", "length_ang": 2.012, "bond_order": 1.0, "charge": -0.77}, {"atoms": "Si2–O1", "group": "OH₂", "length_ang": 1.853, "bond_order": 0.48, "charge": -0.7, "hydrogen_bonds_accepted": 0, "angle_from_the_leaving_atom": 117}, {"atoms": "Si2–O4", "group": "O(O)", "length_ang": 1.916, "bond_order": 0.41, "charge": -0.55, "hydrogen_bonds_accepted": 1, "angle_from_the_leaving_atom": 98}, {"atoms": "Si2–H10", "group": "H", "length_ang": 1.514, "bond_order": 0.85, "charge": -0.23, "angle_from_the_leaving_atom": 126}, {"atoms": "Si2–H11", "group": "H", "length_ang": 1.562, "bond_order": 0.78, "charge": -0.31, "angle_from_the_leaving_atom": 101}], "imaginary_modes_counted_as_real_per_cm": ["14i"]}, {"point": "saddle 3", "what": "Between the two ends of its descents, B3–O4 forms, Si2–B3 breaks, O4–O5 breaks, H9 moves from O1 to O8 and H22 moves from O8 to O5.", "unstable_mode_per_cm": "516i", "that_mode_mostly_changes": ["O4–O5", "B3–O4"], "free_energy_at_25_C_kJ_per_mol": {"ωB97M-V": 149.6, "PBE0-D3(BJ)": 133.2, "r²SCAN-D4": 95.8, "LC-ωPBE-D3(BJ)": 171.1, "CCSD(T)": 144.7, "ωB97M-V in C-PCM": 146.1}, "energy_without_thermal_terms_by_ωB97M-V_kJ_per_mol": 97.4, "centre": "Si2", "centre's_charge": 1.01, "centre's_neighbours": [{"atoms": "Si2–B3", "group": "BH₃, which leaves", "length_ang": 2.072, "bond_order": 0.84, "charge": -0.71}, {"atoms": "Si2–O1", "group": "OH₂", "length_ang": 1.866, "bond_order": 0.46, "charge": -0.7, "hydrogen_bonds_accepted": 0, "angle_from_the_leaving_atom": 127}, {"atoms": "Si2–O4", "group": "O(O)", "length_ang": 1.774, "bond_order": 0.53, "charge": -0.56, "hydrogen_bonds_accepted": 1, "angle_from_the_leaving_atom": 84}, {"atoms": "Si2–H10", "group": "H", "length_ang": 1.547, "bond_order": 0.77, "charge": -0.29, "angle_from_the_leaving_atom": 95}, {"atoms": "Si2–H11", "group": "H", "length_ang": 1.503, "bond_order": 0.87, "charge": -0.23, "angle_from_the_leaving_atom": 124}], "other_changing_bonds": [{"atoms": "O1–H9", "length_ang": 1.041, "bond_order": 0.62}, {"atoms": "B3–O4", "length_ang": 2.58, "bond_order": 0.12}, {"atoms": "O4–O5", "length_ang": 1.663, "bond_order": 0.79}, {"atoms": "O5–H22", "length_ang": 1.705, "bond_order": 0.11}, {"atoms": "O8–H9", "length_ang": 1.487, "bond_order": 0.21}]}, "the products' complex"], "barrier_at_25_C_kJ_per_mol": {"ωB97M-V": 149.6, "PBE0-D3(BJ)": 133.2, "r²SCAN-D4": 114.4, "LC-ωPBE-D3(BJ)": 171.1, "CCSD(T)": 144.7, "ωB97M-V in C-PCM": 146.1}}, "net_reaction": {"about": "That bond's reaction with the neutral reagent, between separate molecules in the continuum with no explicit water, each at 1 mol/L but for water, which is pure. The path's own products may differ from these, as by taking up water. Against eight measured equilibria, ωB97M-V's net reactions are 28 kJ/mol (109%) too favourable for the four in which HF replaces a borate's OH, and 6 (47%) off on average for the rest.", "smiles": "OO + [BH3-][SiH2]O >> O + [BH3-]O[SiH2]O", "free_energy_at_25_C_kJ_per_mol": {"ωB97M-V": -477.3, "PBE0-D3(BJ)": -457.5, "r²SCAN-D4": -468.5, "LC-ωPBE-D3(BJ)": -468.9, "CCSD(T)": -489.1, "ωB97M-V in C-PCM": -475.6}, "energy_without_thermal_terms_by_ωB97M-V_kJ_per_mol": -498.0}, "starts_in_the_search": 13079, "doubts": ["Some of these results are doubtful; see the notes after them."], "series": ["SiH₂(OH) bound to a dopant, in which what changes is the group that leaves", "SiH₂(OH)–BH₃⁻ with each etchant"], "structures_ang": {"the separate cluster": ["B 1.036 -0.661 -0.185", "Si -0.645 0.398 -0.329", "O -1.423 0.702 1.164", "H 1.518 -0.784 -1.320", "H 0.787 -1.776 0.290", "H 1.832 -0.053 0.545", "H -1.763 -0.203 -1.136", "H -0.500 1.759 -0.964", "H -0.841 0.617 1.934"], "the reactants' complex": ["O 0.522 -1.249 -0.976", "Si 2.122 -0.959 -0.449", "B 2.416 0.731 0.566", "O -2.531 0.091 1.135", "O -3.210 0.095 -0.139", "O -1.137 -2.162 0.942", "O -1.041 0.952 -1.584", "O -0.561 2.099 0.819", "H 0.025 -0.455 -1.280", "H 2.402 -2.233 0.298", "H 2.975 -1.108 -1.683", "H 1.675 0.755 1.560", "H 3.595 0.748 0.941", "H 2.194 1.704 -0.162", "H -2.043 -0.787 1.119", "H 0.313 1.700 1.006", "H -1.657 -2.900 0.589", "H -0.518 -1.900 0.209", "H -0.771 1.563 -0.851", "H -2.506 0.415 -0.762", "H -1.215 1.423 1.101", "H -1.050 1.477 -2.398"], "saddle 1": ["O -0.894 -0.375 1.471", "Si 0.683 0.177 1.779", "B 2.475 -0.349 0.832", "O -0.288 1.715 -1.493", "O 0.615 0.850 -0.300", "O -0.847 -0.688 -2.774", "O -2.415 1.493 0.131", "O -0.944 -2.269 -0.523", "H -1.475 0.274 1.002", "H 0.595 1.584 2.275", "H 0.915 -0.625 3.035", "H 2.380 -1.571 0.784", "H 2.956 0.129 -0.188", "H 3.079 0.066 1.827", "H -0.904 -1.284 -1.985", "H 1.513 1.078 -0.609", "H -0.493 0.914 -2.038", "H -1.731 -0.713 -3.170", "H -0.915 -1.629 0.232", "H -2.518 2.291 0.671", "H -1.672 1.698 -0.501", "H -0.115 -2.766 -0.457"], "the products' complex": ["O -0.640 -1.657 1.597", "Si 0.850 -0.949 1.611", "B 1.690 -1.468 -1.010", "O 0.480 1.821 -0.767", "O 1.384 -0.513 0.135", "O -1.154 -0.037 -2.110", "O -2.491 -0.129 0.351", "O -1.459 2.356 1.100", "H -1.371 -1.131 1.168", "H 0.816 0.296 2.420", "H 1.740 -1.958 2.236", "H 2.339 -0.862 -1.873", "H 2.335 -2.446 -0.597", "H 0.634 -1.900 -1.521", "H 1.188 2.408 -1.070", "H 0.923 0.993 -0.426", "H -0.645 0.755 -1.831", "H -0.508 -0.763 -1.979", "H -2.120 -0.147 -0.562", "H -2.233 0.763 0.683", "H -0.705 2.267 0.468", "H -1.054 2.302 1.978"], "saddle 2": ["O 1.526 0.754 0.832", "Si 1.199 0.589 -0.953", "B 0.977 -1.243 -1.699", "O -1.090 0.414 0.078", "O -1.404 -0.953 0.494", "O -2.473 0.619 -2.143", "O 0.332 -0.724 2.455", "O -1.632 1.933 2.158", "H 1.051 0.133 1.545", "H 2.600 1.060 -1.287", "H 0.420 1.802 -1.322", "H -0.130 -1.776 -1.563", "H 1.201 -1.091 -2.907", "H 1.861 -1.949 -1.204", "H 2.462 0.858 1.076", "H -0.927 -1.466 -0.199", "H -2.004 0.046 -2.767", "H -1.934 0.555 -1.290", "H -0.405 -0.988 1.831", "H 0.835 -1.535 2.631", "H -1.042 1.625 2.861", "H -1.420 1.337 1.373"], "intermediate 1": ["O -0.740 0.383 0.187", "Si -0.076 -1.330 -0.050", "B 0.416 -2.363 1.605", "O 1.599 -0.430 -0.291", "O 2.119 0.130 0.956", "O 2.244 1.497 -1.980", "O 0.401 2.674 -0.379", "O -3.332 0.908 0.145", "H -0.256 1.247 -0.019", "H 0.244 -1.725 -1.476", "H -1.580 -1.721 -0.205", "H 0.278 -3.564 1.326", "H 1.577 -2.189 2.022", "H -0.384 -2.068 2.505", "H 1.995 -0.642 1.556", "H -1.730 0.535 0.160", "H 1.922 1.276 -2.866", "H 2.021 0.701 -1.410", "H -0.236 3.233 -0.850", "H 1.072 2.406 -1.059", "H -3.746 0.649 -0.694", "H -3.806 0.393 0.818"], "saddle 3": ["O 1.749 0.534 -0.179", "Si 0.822 1.268 1.265", "B -0.194 0.224 2.737", "O -0.667 1.024 0.331", "O -0.885 1.703 -1.171", "O -1.657 -1.442 -0.089", "O -0.240 -2.439 -2.170", "O 0.765 0.089 -2.461", "H 1.399 0.312 -1.134", "H 2.203 1.176 1.957", "H 0.813 2.765 1.131", "H 0.410 -0.853 2.795", "H -1.411 0.065 2.693", "H 0.123 0.959 3.684", "H -0.799 -2.154 -1.399", "H -1.855 1.647 -1.196", "H -1.268 -0.542 0.097", "H 2.716 0.489 -0.135", "H -1.566 -1.926 0.745", "H -0.870 -2.716 -2.853", "H 0.420 -0.839 -2.457", "H -0.007 0.655 -2.190"]}, "notes_on_the_results": {"doubts": ["The structures' own method gives a barrier 32 kJ/mol lower, so ωB97M-V's own saddle may lie elsewhere."]}, "run_times": ["search by a learned potential (OrbMol-v2) plus a model of solvation, 3 runs (13 to 22 atoms): 121 to 1,137 s each on 16 vCPUs (AMD EPYC, Intel Xeon).", "convergence of saddles, with the descents to their ends, by B3LYP-D4 in C-PCM water, in PySCF, 3 runs (22 atoms): 503 to 604 s each on 8 vCPUs (AMD EPYC).", "relaxation of the lowest candidates by B3LYP-D4 in C-PCM water, in PySCF, 3 runs (22 atoms): 129 to 245 s each on 8 vCPUs (AMD EPYC, Intel Xeon).", "search by a learned potential (OrbMol-v2) plus a model of solvation, 2 runs (22 atoms): 296 to 448 s each on 32 vCPUs (AMD EPYC, Intel Xeon).", "vibrations by B3LYP-D4 in C-PCM water, in PySCF, 6 runs (22 atoms): 246 to 422 s each on 16 vCPUs (AMD EPYC, Intel Xeon).", "def2-TZVPD single points in PySCF, in four functionals in SMD water, and in ωB97M-V also in C-PCM and a vacuum, 11 runs (3 to 22 atoms): 18 to 510 s each on 4 vCPUs (AMD EPYC, Intel Xeon).", "search by a learned potential (OrbMol-v2) plus a model of solvation, 4 runs (3 to 10 atoms): 10 to 190 s each on 4 vCPUs (AMD EPYC, Intel Xeon).", "relaxation of the lowest candidates by B3LYP-D4 in C-PCM water, in PySCF, 5 runs (3 to 13 atoms): 17 to 130 s each on 4 vCPUs (AMD EPYC).", "vibrations by B3LYP-D4 in C-PCM water, in PySCF, 5 runs (3 to 13 atoms): 7 to 184 s each on 4 vCPUs (AMD EPYC, Intel Xeon)."]}